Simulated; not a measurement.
{"subject": "A step of wet etching: the Si–F bond of Si(OSiH₃)₂(OH)–F, attacked in water by H₃O⁺ (hydrolysis), with 3 further water molecules", "context": "The cluster is a free molecule that stands for one site of fluorinated SiO₂, with no lattice to hold it. The etchant is met in acid baths. Clusters and etchants are crossed systematically, so this needn't be a workable etch, and one step's rate isn't a film's etch rate.", "cluster_smiles": "O[Si:1](O[SiH3])(O[SiH3])[F:2]", "etchant_smiles": "[OH3+:3]", "numbered_atoms": "1 is the centre, 2 leaves it, and 3 or an atom like it attacks. Protons on N, O, S and halogens are free to move, so the names are of the starting forms.", "total_charge": 1, "method": {"search": "A learned potential (OrbMol-v2), with a correction for the solvent that we fitted to DFT, searched at random for the complexes, intermediates and saddles, with protons passing directly or by way of the other molecules. It kept only paths on which the named etchant breaks the named bond, though a water may bind the centre too, and which leave the cluster's other bonds whole. So an attack by another of the molecules, on another bond or on a capping group may be faster. Most of that search ran on a quicker network that we taught to copy the potential, which then refined the lowest. All structures are closed shells, so no path by way of radicals, or of the solid's own electrons and holes, was searched.", "structures_and_vibrations": "B3LYP-D4 in PySCF, in a C-PCM continuum of water with SMD's radii (but at least 2 Å for metals), then converged the lowest candidates, followed each saddle downhill to both its ends by relaxations in short steps, and gave the vibrations, by differences of its forces. Its basis is def2-SVP on H to F, and def2-TZVP on heavier atoms without the main groups' f functions, with diffuse functions on N, chalcogens and halogens. Every structure, vibration and energy here is from DFT or beyond. ", "energies": "Final energies are single points by PySCF, in the def2-TZVPD basis with density fitting, in SMD's continuum of water at 25 °C, with SMD18's radii for Br and I and at least 2 Å for each metal. Elements past Kr have def2's scalar-relativistic core potentials, and there is no other relativity, no spin–orbit coupling and no counterpoise correction. The second continuum is C-PCM, with 1.2 times the van der Waals radii (1.32 Å for H, and at least 2.4 Å for metals) and no surface tensions. The values in a vacuum are on the same structures. There most ions with two or more negative charges don't bind their last electrons, which only the basis holds in. CCSD(T) is a composite estimate of its basis limit in a vacuum, with ωB97M-V's solvation energy added: Hartree–Fock in quadruple zeta, MP2's correlation extrapolated from triple and quadruple zeta (both by PySCF), and Psi4's DLPNO-CCSD(T) less its local MP2 in triple zeta, with its normal cut-offs, but for a tight one on pairs and looser ones on triples. The bases are jun-cc-pV(n+d)Z for H, B to F and Al to Cl, cc-pwCVnZ for the d block, and aug-cc-pwCVnZ less its highest diffuse shell for the heavier p block, with core potentials from Cu on. The d block's outer cores and the heavier p block's d shells are correlated, and other cores are frozen. On 14 small reactions of ours, the local approximation was 0.014 eV (0.6% of their mean size) from canonical CCSD(T) on average, and at most 0.04 eV (3%), and bound every complex a little too weakly.", "charges_and_bond_orders": "Charges, Wiberg's bond orders (both in intrinsic atomic orbitals) and frontier levels are ωB97M-V's in SMD. Atoms are numbered by their lines in that point's own structure, and angles are in degrees.", "free_energies": "A free energy adds to each method's energy the zero-point and thermal terms of a rigid rotor and harmonic oscillator, with Grimme's free-rotor entropy for soft modes, at 1 mol/L. Each state is the lowest arrangement that was found for it, with no symmetry number or entropy of conformers, so values are for one bond. Changes of conformer and of hydrogen bonds, the moves of protons away from an intermediate's centre or within the reactants' and products' complexes, and a metal's uptake of water are all taken to be fast.", "barriers_and_rates": "The barrier is the largest rise in free energy along the path, from the separate reactants, their complex, or any intermediate that is reached before that rise's top. B3LYP-D4, with estimated thermal terms, judges which minima off the path are so reached. But where such a minimum seemed deep enough to raise the barrier, and its way in lay within about 30 kJ/mol of that top, ωB97M-V at 25 °C settles it for all methods. Every method's barrier is along the path that is lowest by ωB97M-V, which needn't be its own lowest. Rates are Eyring's, with no tunnelling or recrossing. The continuum is that of pure water at 25 °C at every temperature, which is a rough stand-in for a hot or concentrated bath, and its own entropy is counted in the energy. Bringing molecules together costs a gas's entropy here, so a barrier from the separate reactants probably grows too fast with temperature, by roughly 15 kJ/mol in 100 K, and these rates give no reliable activation energy."}, "known_errors": "These calculations missed their check against measurements, in every method. On 31 measured rates of molecules in water, ωB97M-V's barriers are 13 kJ/mol (17%) off on average, which is over a hundredfold in rate. It orders 49 of 53 clearly different pairs of molecules' rates rightly, but its differences are about as far off as the measured ones are large. Against 19 etch rates of Si, Ge and their compounds, each taken as one site's barrier, it's 27 kJ/mol (30%) off, and orders only 16 of 21 clear pairs rightly, so it doesn't predict selectivities. Its 22 activation energies are 30 kJ/mol (51%) too low on average. No molecule tested an oxidation, fluoride's attack on Si, or any bond of Si or Ge but Si–O, and nothing tested HfO₂, ZrO₂, a low-k film or any III–V compound but AlN. H₃O⁺ has to stay beside the bond, and one of its own few waters attacks, so its barrier is probably higher than in a bath. Water's own path also runs in such a bath, so a barrier above water's doesn't mean that this etchant slows the step. In our own tests, three new searches in place of the one, with an earlier and less thorough way of following them up, moved 102 barriers by 4 kJ/mol (6%) on average, 13 of them by over 10, and by at most 26. Converging and vibrating the structures again in a triple-zeta basis on every atom moved 21 smaller cases' barriers by 1.2 kJ/mol (1.4%) on average, and by at most 4. The forces leave out the grid's response. Adding it, on a finer grid, moved 34 structures' free energies by 0.3 kJ/mol on average (0.4% of a typical barrier), and by at most 3.", "separate_reactants": {"about": "The zero of every level is the cluster alone at 1 mol/L, and the etchant together with its waters at 1 mol/L, each in the continuum.", "cluster": {"centre": "Si2", "centre's_charge": 2.02, "centre's_neighbours": [{"atoms": "Si2–F3", "group": "F, which leaves", "length_ang": 1.608, "bond_order": 0.62, "charge": -0.58, "hydrogen_bonds_accepted": 0}, {"atoms": "Si2–O1", "group": "OH", "length_ang": 1.622, "bond_order": 0.77, "charge": -0.91, "hydrogen_bonds_accepted": 0, "angle_from_the_leaving_atom": 109}, {"atoms": "Si2–O4", "group": "O(Si)", "length_ang": 1.606, "bond_order": 0.75, "charge": -1.02, "hydrogen_bonds_accepted": 0, "angle_from_the_leaving_atom": 107}, {"atoms": "Si2–O6", "group": "O(Si)", "length_ang": 1.603, "bond_order": 0.75, "charge": -1.02, "hydrogen_bonds_accepted": 0, "angle_from_the_leaving_atom": 107}], "highest_filled_eV": -11.228, "lowest_empty_eV": 0.647}, "etchant_with_its_waters": {"molecules": "H₃O⁺ + 3 H₂O", "highest_filled_eV": -12.24, "imaginary_modes_counted_as_real_per_cm": ["30i"]}}, "mechanism": "associative: the centre takes a new group, and the bond breaks afterwards", "lowest_path_found": [{"point": "the reactants' complex", "molecules": "Si₃H₇O₃F + H₃O⁺ + 3 H₂O", "energy_without_thermal_terms_by_ωB97M-V_kJ_per_mol": -33.4, "centre": "Si2", "centre's_charge": 2.01, "centre's_neighbours": [{"atoms": "Si2–F7", "group": "F, which leaves", "length_ang": 1.606, "bond_order": 0.63, "charge": -0.58, "hydrogen_bonds_accepted": 0}, {"atoms": "Si2–O1", "group": "OH", "length_ang": 1.623, "bond_order": 0.76, "charge": -0.9, "hydrogen_bonds_accepted": 1, "angle_from_the_leaving_atom": 106}, {"atoms": "Si2–O3", "group": "O(Si)", "length_ang": 1.603, "bond_order": 0.76, "charge": -1.01, "hydrogen_bonds_accepted": 0, "angle_from_the_leaving_atom": 107}, {"atoms": "Si2–O5", "group": "O(Si)", "length_ang": 1.607, "bond_order": 0.75, "charge": -1.02, "hydrogen_bonds_accepted": 0, "angle_from_the_leaving_atom": 106}]}, {"point": "saddle 1", "what": "Between the two ends of its descents, Si2–O9 forms.", "unstable_mode_per_cm": "150i", "that_mode_mostly_changes": ["Si2–O9"], "free_energy_at_25_C_kJ_per_mol": {"ωB97M-V": 65.6, "PBE0-D3(BJ)": 68.2, "r²SCAN-D4": 65.6, "LC-ωPBE-D3(BJ)": 70.4, "ωB97M-V in C-PCM": 74.3}, "energy_without_thermal_terms_by_ωB97M-V_kJ_per_mol": -5.7, "centre": "Si2", "centre's_charge": 1.97, "centre's_neighbours": [{"atoms": "Si2–F7", "group": "F, which leaves", "length_ang": 1.648, "bond_order": 0.57, "charge": -0.6, "hydrogen_bonds_accepted": 0}, {"atoms": "Si2–O1", "group": "OH", "length_ang": 1.658, "bond_order": 0.7, "charge": -0.85, "hydrogen_bonds_accepted": 1, "angle_from_the_leaving_atom": 98}, {"atoms": "Si2–O3", "group": "O(Si)", "length_ang": 1.614, "bond_order": 0.74, "charge": -1.01, "hydrogen_bonds_accepted": 0, "angle_from_the_leaving_atom": 101}, {"atoms": "Si2–O5", "group": "O(Si)", "length_ang": 1.615, "bond_order": 0.74, "charge": -1.01, "hydrogen_bonds_accepted": 0, "angle_from_the_leaving_atom": 100}, {"atoms": "Si2–O9", "group": "OH₂", "length_ang": 2.337, "bond_order": 0.19, "charge": -0.74, "hydrogen_bonds_accepted": 0, "angle_from_the_leaving_atom": 178}], "other_imaginary_modes_counted_as_real_per_cm": ["35i"]}, {"point": "intermediate 1", "what": "an adduct", "molecules": "Si₃H₉O₄F + H₃O⁺ + 2 H₂O", "free_energy_at_25_C_kJ_per_mol": {"ωB97M-V": 62.7, "PBE0-D3(BJ)": 64.4, "r²SCAN-D4": 60.5, "LC-ωPBE-D3(BJ)": 65.3, "ωB97M-V in C-PCM": 74.1}, "energy_without_thermal_terms_by_ωB97M-V_kJ_per_mol": -17.1, "centre": "Si2", "centre's_charge": 1.93, "centre's_neighbours": [{"atoms": "Si2–F7", "group": "F, which leaves", "length_ang": 1.693, "bond_order": 0.52, "charge": -0.62, "hydrogen_bonds_accepted": 0}, {"atoms": "Si2–O1", "group": "OH", "length_ang": 1.679, "bond_order": 0.67, "charge": -0.85, "hydrogen_bonds_accepted": 1, "angle_from_the_leaving_atom": 93}, {"atoms": "Si2–O3", "group": "O(Si)", "length_ang": 1.64, "bond_order": 0.71, "charge": -1.02, "hydrogen_bonds_accepted": 0, "angle_from_the_leaving_atom": 95}, {"atoms": "Si2–O5", "group": "O(Si)", "length_ang": 1.638, "bond_order": 0.71, "charge": -1.02, "hydrogen_bonds_accepted": 0, "angle_from_the_leaving_atom": 95}, {"atoms": "Si2–O9", "group": "OH₂", "length_ang": 1.942, "bond_order": 0.36, "charge": -0.69, "hydrogen_bonds_accepted": 0, "angle_from_the_leaving_atom": 179}], "imaginary_modes_counted_as_real_per_cm": ["36i"]}, {"point": "saddle 2", "what": "Between the two ends of its descents, Si2–F7 breaks and H27 moves from O11 to F7.", "unstable_mode_per_cm": "240i", "that_mode_mostly_changes": ["Si2–F7", "F7–H27", "O11–H27"], "free_energy_at_25_C_kJ_per_mol": {"ωB97M-V": 91.6, "PBE0-D3(BJ)": 94.7, "r²SCAN-D4": 86.6, "LC-ωPBE-D3(BJ)": 92.3, "ωB97M-V in C-PCM": 95.3}, "energy_without_thermal_terms_by_ωB97M-V_kJ_per_mol": 37.6, "centre": "Si2", "centre's_charge": 1.93, "centre's_neighbours": [{"atoms": "Si2–F7", "group": "F, which leaves", "length_ang": 2.147, "bond_order": 0.21, "charge": -0.53, "hydrogen_bonds_accepted": 1}, {"atoms": "Si2–O1", "group": "OH", "length_ang": 1.638, "bond_order": 0.76, "charge": -0.9, "hydrogen_bonds_accepted": 0, "angle_from_the_leaving_atom": 81}, {"atoms": "Si2–O3", "group": "O(Si)", "length_ang": 1.62, "bond_order": 0.74, "charge": -1.01, "hydrogen_bonds_accepted": 0, "angle_from_the_leaving_atom": 84}, {"atoms": "Si2–O5", "group": "O(Si)", "length_ang": 1.617, "bond_order": 0.74, "charge": -1.01, "hydrogen_bonds_accepted": 0, "angle_from_the_leaving_atom": 84}, {"atoms": "Si2–O9", "group": "OH₂", "length_ang": 1.755, "bond_order": 0.52, "charge": -0.73, "hydrogen_bonds_accepted": 0, "angle_from_the_leaving_atom": 178}], "other_changing_bonds": [{"atoms": "F7–H27", "length_ang": 1.153, "bond_order": 0.39}, {"atoms": "O11–H27", "length_ang": 1.193, "bond_order": 0.42}]}, {"point": "the products' complex", "molecules": "Si₃H₈O₄ + HF + H₃O⁺ + 2 H₂O", "energy_without_thermal_terms_by_ωB97M-V_kJ_per_mol": -3.5, "centre": "Si2", "centre's_charge": 1.97, "centre's_neighbours": [{"atoms": "Si2–F7", "group": "FH, which leaves", "length_ang": 4.607, "bond_order": 0, "charge": -0.56, "hydrogen_bonds_accepted": 1}, {"atoms": "Si2–O1", "group": "OH", "length_ang": 1.632, "bond_order": 0.74, "charge": -0.89, "hydrogen_bonds_accepted": 1}, {"atoms": "Si2–O3", "group": "O(Si)", "length_ang": 1.609, "bond_order": 0.75, "charge": -1.01, "hydrogen_bonds_accepted": 0}, {"atoms": "Si2–O5", "group": "O(Si)", "length_ang": 1.61, "bond_order": 0.75, "charge": -1.01, "hydrogen_bonds_accepted": 0}, {"atoms": "Si2–O10", "group": "OH", "length_ang": 1.652, "bond_order": 0.7, "charge": -0.86, "hydrogen_bonds_accepted": 1}]}], "barrier": {"range_over_the_methods_kJ_per_mol": 8.7, "that_range_as_percent_of_ωB97M-V's_barrier": 10, "by_ωB97M-V_it_runs": "from the separate reactants to saddle 2", "its_parts_by_ωB97M-V_kJ_per_mol": {"energy_in_a_vacuum": 7.8, "the_continuum": 29.8, "zero_point_energy": -0.3, "thermal_enthalpy": -1.8, "minus_T_times_entropy": 56.0}, "the_same_rise_by_the_structures'_B3LYP-D4_kJ_per_mol": 99.0}, "rates": [{"celsius": 25, "barrier_by_ωB97M-V_kJ_per_mol": 91.6, "log10_of_the_rate_per_second_with_1_mol_per_L_of_etchant": {"ωB97M-V": -3.2, "PBE0-D3(BJ)": -3.8, "r²SCAN-D4": -2.4, "LC-ωPBE-D3(BJ)": -3.4, "ωB97M-V in C-PCM": -3.9}, "log10_of_the_dilute_rate_constant_from_the_separate_reactants_by_ωB97M-V_L_per_mol_s": -3.2}, {"celsius": 80, "barrier_by_ωB97M-V_kJ_per_mol": 101.8, "log10_of_the_rate_per_second_with_1_mol_per_L_of_etchant": {"ωB97M-V": -2.2, "PBE0-D3(BJ)": -2.7, "r²SCAN-D4": -1.5, "LC-ωPBE-D3(BJ)": -2.3, "ωB97M-V in C-PCM": -2.7}}, {"celsius": 160, "barrier_by_ωB97M-V_kJ_per_mol": 116.6, "log10_of_the_rate_per_second_with_1_mol_per_L_of_etchant": {"ωB97M-V": -1.1, "PBE0-D3(BJ)": -1.5, "r²SCAN-D4": -0.5, "LC-ωPBE-D3(BJ)": -1.2, "ωB97M-V in C-PCM": -1.6}}], "net_reaction": {"about": "That bond's reaction with the neutral reagent, between separate molecules in the continuum with no explicit water, each at 1 mol/L but for water, which is pure. Against eight measured equilibria, ωB97M-V's net reactions are 28 kJ/mol (109%) too favourable for the four in which HF replaces a borate's OH, and 6 (47%) off on average for the rest. Against the NBS tables (Wagman et al., J. Phys. Chem. Ref. Data 11, Suppl. 2, 1982), ωB97M-V in SMD hydrates a lone HF 14 kJ/mol (43%) too weakly, and a water 4 kJ/mol (16%) too strongly, which by itself makes the side with HF too high.", "smiles": "O + O[Si](F)(O[SiH3])O[SiH3] >> F + O[Si](O)(O[SiH3])O[SiH3]", "free_energy_at_25_C_kJ_per_mol": {"ωB97M-V": 30.9, "PBE0-D3(BJ)": 29.8, "r²SCAN-D4": 32.9, "LC-ωPBE-D3(BJ)": 29.9, "CCSD(T)": 32.2, "ωB97M-V in C-PCM": 28.4}, "energy_without_thermal_terms_by_ωB97M-V_kJ_per_mol": 40.3}, "other_saddles_or_held_points": {"about": "These are the structures' own B3LYP-D4 energies, with no thermal terms, above the reactants' complex. None is on the paths above.", "list": [{"between": ["the reactants' complex", "an adduct"], "is_a_saddle": true, "energy_kJ_per_mol": 50.9, "changing_bonds_ang": ["O–H 1.14", "Si–O 2.06", "O–H 1.28"]}, {"between": ["an adduct", "an adduct"], "is_a_saddle": true, "energy_kJ_per_mol": 67.1, "changing_bonds_ang": ["O–H 1.39", "O–H 1.08"]}, {"between": ["intermediate 1", "an adduct"], "is_a_saddle": true, "energy_kJ_per_mol": 71.1, "changing_bonds_ang": ["O–H 1.15", "O–H 1.27"]}, {"between": ["intermediate 1", "an adduct"], "is_a_saddle": true, "energy_kJ_per_mol": 72.1, "changing_bonds_ang": ["O–H 1.09", "O–H 1.16", "O–H 1.36", "O–H 1.26"]}, {"between": ["the products' complex", "an adduct"], "is_a_saddle": true, "energy_kJ_per_mol": 77.7, "changing_bonds_ang": ["Si–F 2.14", "F–H 1.20", "O–H 1.15"]}]}, "starts_in_the_search": 8973, "series": ["Si–F, with OH or OSiH₃ on the centre, in which what changes is the number of OSiH₃ groups on the centre", "Si(OSiH₃)₂(OH)–F with each etchant"], "structures_ang": {"the separate cluster": ["O -0.036 1.935 1.683", "Si -0.696 0.693 0.876", "F -2.232 0.541 1.327", "O 0.033 -0.699 1.204", "Si 0.593 -2.206 0.819", "O -0.705 1.048 -0.687", "Si 0.006 1.162 -2.175", "H 0.151 1.854 2.631", "H -0.295 -3.216 1.436", "H 1.966 -2.336 1.355", "H 0.599 -2.362 -0.654", "H 0.377 2.574 -2.418", "H -0.974 0.709 -3.186", "H 1.213 0.304 -2.208"], "the reactants' complex": ["O 0.043 0.041 -1.940", "Si -0.342 1.413 -1.163", "O -1.799 1.356 -0.497", "Si -2.962 0.971 0.608", "O 0.809 1.829 -0.122", "Si 1.325 2.348 1.357", "F -0.372 2.560 -2.287", "O -0.282 -1.228 1.205", "O 2.193 -1.525 0.896", "O 2.597 -0.852 -1.482", "O -1.319 -2.122 -1.172", "H -0.484 -0.782 -1.742", "H -4.109 1.877 0.378", "H -2.435 1.158 1.978", "H -3.380 -0.434 0.405", "H 2.292 1.361 1.888", "H 0.167 2.469 2.272", "H 1.985 3.663 1.191", "H 1.161 -1.403 1.060", "H -0.724 -1.667 0.439", "H -0.631 -1.662 1.999", "H 2.666 -0.905 1.480", "H 2.399 -1.252 -0.104", "H 1.708 -0.538 -1.779", "H 2.818 -1.606 -2.051", "H -1.043 -2.981 -1.531", "H -2.283 -2.089 -1.284"], "saddle 1": ["O -0.114 -1.386 -0.870", "Si -0.886 -0.930 0.524", "O -0.333 0.412 1.231", "Si 0.900 1.130 2.053", "O -2.467 -1.242 0.639", "Si -3.566 -2.222 1.390", "F -0.281 -2.091 1.525", "O 1.574 0.274 -2.012", "O -1.719 0.688 -0.943", "O 3.773 0.207 -0.718", "O 0.327 2.506 -1.603", "H 0.309 -2.260 -0.837", "H 1.165 2.446 1.428", "H 2.117 0.285 1.979", "H 0.497 1.313 3.466", "H -3.435 -2.091 2.861", "H -4.911 -1.783 0.959", "H -3.339 -3.631 0.991", "H 0.930 -0.391 -1.608", "H 2.456 0.230 -1.480", "H 3.652 -0.074 0.205", "H -2.051 0.323 -1.777", "H -1.055 1.364 -1.201", "H 0.234 3.107 -2.360", "H 0.658 3.051 -0.870", "H 4.405 -0.426 -1.095", "H 1.160 1.192 -1.876"], "intermediate 1": ["O -0.040 -1.361 -0.958", "Si -0.922 -0.706 0.311", "O -0.306 0.608 1.075", "Si 0.728 0.917 2.322", "O -2.488 -1.152 0.493", "Si -3.340 -2.257 1.376", "F -0.321 -1.825 1.430", "O 1.681 0.187 -2.143", "O -1.589 0.580 -0.982", "O 3.725 0.189 -0.616", "O 0.226 2.350 -1.878", "H 0.423 -2.183 -0.730", "H 0.903 2.386 2.386", "H 2.042 0.273 2.073", "H 0.172 0.424 3.604", "H -3.168 -2.007 2.827", "H -4.765 -2.095 1.010", "H -2.899 -3.635 1.054", "H 1.021 -0.465 -1.727", "H 2.510 0.217 -1.528", "H 3.452 0.110 0.314", "H -2.075 0.221 -1.743", "H -0.954 1.267 -1.328", "H 0.002 2.864 -2.671", "H 0.516 2.997 -1.213", "H 4.241 1.011 -0.658", "H 1.225 1.086 -2.099"], "saddle 2": ["O -0.393 1.650 0.772", "Si -0.001 0.148 0.250", "O -0.887 -0.461 -0.963", "Si -1.120 -0.321 -2.594", "O 1.492 -0.427 0.489", "Si 3.044 -0.327 -0.074", "F 0.936 1.284 -1.312", "O -3.245 -1.184 1.589", "O -0.728 -0.768 1.558", "O 0.477 -2.739 2.626", "O 0.726 3.618 -1.201", "H -0.794 1.707 1.653", "H -2.223 -1.250 -2.932", "H 0.101 -0.717 -3.332", "H -1.512 1.060 -2.953", "H 3.112 -0.747 -1.491", "H 3.568 1.048 0.081", "H 3.843 -1.257 0.757", "H -3.747 -0.414 1.903", "H -3.577 -1.353 0.692", "H 0.221 -3.586 2.225", "H -1.744 -0.926 1.571", "H -0.234 -1.577 1.966", "H 0.320 3.977 -2.010", "H 1.435 -2.672 2.477", "H 0.104 3.805 -0.473", "H 0.827 2.431 -1.275"], "the products' complex": ["O 0.335 0.920 -0.469", "Si -0.282 0.274 0.897", "O -1.886 0.314 0.780", "Si -3.342 -0.169 0.174", "O 0.191 1.053 2.225", "Si -0.113 2.007 3.538", "F 0.483 -2.087 -2.985", "O 1.976 -1.996 -0.925", "O -0.572 0.033 -2.878", "O 0.297 -1.273 0.940", "O 2.968 0.403 -1.056", "H 1.308 0.863 -0.637", "H -4.384 0.714 0.741", "H -3.322 -0.053 -1.305", "H -3.594 -1.576 0.563", "H 0.560 3.311 3.341", "H 0.429 1.331 4.738", "H -1.575 2.205 3.681", "H -0.023 -1.141 -2.950", "H 1.327 -1.826 -0.166", "H -1.541 -0.042 -2.859", "H 3.291 0.716 -1.918", "H -0.309 0.430 -2.007", "H 0.217 -1.810 1.744", "H 3.667 0.620 -0.417", "H 2.484 -1.120 -1.028", "H 1.414 -2.099 -1.762"]}, "run_times": ["search by a learned potential (OrbMol-v2) plus a model of solvation (27 atoms): 526 s on 32 vCPUs (AMD EPYC).", "convergence of saddles, with the descents to their ends, by B3LYP-D4 in C-PCM water, in PySCF, 9 runs (27 atoms): 338 to 1,584 s each on 8 vCPUs (AMD EPYC, Intel Xeon).", "relaxation of the lowest candidates by B3LYP-D4 in C-PCM water, in PySCF, 3 runs (27 atoms): 410 to 662 s each on 8 vCPUs (AMD EPYC).", "vibrations by B3LYP-D4 in C-PCM water, in PySCF, 7 runs (14 to 27 atoms): 130 to 1,618 s each on 16 vCPUs (AMD EPYC).", "def2-TZVPD single points in PySCF, in four functionals in SMD water, and in ωB97M-V also in C-PCM and a vacuum, 13 runs (2 to 27 atoms): 11 to 1,165 s each on 4 vCPUs (AMD EPYC).", "search by a learned potential (OrbMol-v2) plus a model of solvation, 3 runs (13 to 15 atoms): 109 to 310 s each on 16 vCPUs (AMD EPYC).", "relaxation of the lowest candidates by B3LYP-D4 in C-PCM water, in PySCF, 5 runs (2 to 15 atoms): 12 to 327 s each on 4 vCPUs (AMD EPYC, Intel Xeon).", "vibrations by B3LYP-D4 in C-PCM water, in PySCF, 3 runs (2 to 13 atoms): 7 to 149 s each on 4 vCPUs (AMD EPYC, Intel Xeon).", "search by a learned potential (OrbMol-v2) plus a model of solvation, 2 runs (2 to 3 atoms): 10 to 11 s each on 4 vCPUs (AMD EPYC)."]}